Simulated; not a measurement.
{"formula": "CaNiPtO4", "space_group": "Imma", "property": "relaxed structure and formation energy", "method": {"name": "r²SCAN+U (U = 2.4 eV on Ni)", "program": "our DFT code", "known_error": "On oxides and halides with a U in our tests, it missed measured formation enthalpies by 0.03 eV per atom and volumes by 1% on average. Its competing phases and elements may have used one too. Put on one zero, their energies agreed within 0.13 meV per atom in nine of ten, but about one magnetic run in fifty ended in another state."}, "notes": ["A learned potential took the relaxation's first steps, and DFT finished it. No distortion of lower symmetry was looked for, except any that an order of spins or orbitals brings, so the crystal may be unstable against one.", "The values with spin–orbit coupling rest on a further run, with no atom moved and the spins started along c. All the others leave it out. In our tests on six compounds, our DFT code and VASP differed by 0.01 eV per atom on average in the coupling's effect on the formation energy.", "The hull is built from a list of measured and predicted phases of these elements, in the same method. Most of those were relaxed by a learned potential and then loosely by DFT, which in a few left the potential's cell as it was.", "The energies of the metals with a U, and of O₂, F₂ and Cl₂, each have a shift that is fitted to measured formation enthalpies.", "A label such as O1 counts that element's sites, in the structure's order.", "The formation energy is relative to fcc Ca, Ni's fitted energy, fcc Pt and O₂'s fitted energy.", "Our list of phases has no other structure of this formula, so none was compared.", "Its gap is called direct or indirect in the zone of the magnetic cell, which is twice as large as the crystal's primitive cell and folds its bands.", "In our tests on oxides of divalent Mn or Ni, the gap in r²SCAN with a U was mostly too narrow, by up to 1.8 eV.", "r²SCAN+U can choose the wrong magnetic order, or give one to a crystal that really has none."], "values": {"formation_energy_eV_per_atom": -1.631, "energy_above_hull_meV_per_atom": 66, "band_gap_eV": 1.47, "gap_is_direct": false, "least_direct_gap_eV": 1.57, "density_g_per_cm3": 6.82, "volume_Å3_per_atom": 12.45, "magnetic_order": "antiferromagnetic", "kind_of_order_is_decided_in_this_method": true, "net_moment_μB_per_formula_unit": 0.0, "formation_energy_with_spin_orbit_eV_per_atom": -1.644, "band_gap_with_spin_orbit_eV": 1.54, "dimensions_of_bonding": 3, "is_polar": false, "nearest_neighbours_Å": {"Pt–O": 2.03, "Ni–O": 2.08, "Ca–O": 2.17}, "neighbours": {"Ca": "4 O (2 at 2.17 and 2 at 2.25 Å) [CaO₄ tetrahedron, angles 102 to 112°]", "Ni": "6 O (4 at 2.08 and 2 at 2.16 Å) [NiO₆ octahedron, angles 78 to 102°]", "Pt": "6 O at 2.03 Å [PtO₆ octahedron, angles 79 to 101°]", "O1": "1 Pt at 2.03 Å, 2 Ni at 2.08 Å and 1 Ca at 2.17 Å", "O2": "2 Pt at 2.03 Å, 1 Ni at 2.16 Å and 1 Ca at 2.25 Å"}, "shortest_distances_of_other_pairs_Å": {"Ni–Ni": 3.05, "Pt–Pt": 3.12, "Ni–Pt": 3.16, "Ca–Ni": 3.62, "Ca–Pt": 3.65, "Ca–Ca": 3.68}, "lowest_mixture_of_other_formulas": [{"formula": "CaPtO3", "space_group": "Cmcm", "share_of_atoms": 0.714, "formation_energy_eV_per_atom": -1.882, "structure_is_from": "the Materials Project"}, {"formula": "NiO", "space_group": "Fm-3m", "share_of_atoms": 0.286, "formation_energy_eV_per_atom": -1.234, "structure_is_from": "the Materials Project"}], "energy_above_that_mixture_meV_per_atom": 66}, "structure": {"cell": {"a": 6.098, "b": 6.235, "c": 9.171}, "sites": [["Ca", "4e", 0, 0.25, 0.6374], ["Ni", "4c", 0.25, 0.25, 0.25], ["Pt", "4a", 0, 0, 0], ["O", "8h", 0, 0.0282, 0.2206], ["O", "8i", 0.2129, 0.25, 0.0159]], "relaxed_in": "r²SCAN+U (U = 2.4 eV on Ni)", "before_relaxation": {"source": "a calculated one from the Alexandria database", "space_group": "Imma", "cell": {"a": 6.157, "b": 6.322, "c": 9.232}, "sites": [["Ca", "4e", 0, 0.25, 0.6387], ["Ni", "4c", 0.25, 0.25, 0.25], ["Pt", "4a", 0, 0, 0], ["O", "8h", 0, 0.0289, 0.222], ["O", "8i", 0.2132, 0.25, 0.015]]}}, "notes_on_the_results": {"notes": ["Through its 4 O, Ca shares corners with 6 Ni and 6 Pt. Through its 6 O, Ni shares edges with 2 Ni and 4 Pt, and corners with 6 Ca. Through its 6 O, Pt shares edges with 4 Ni and 2 Pt, and corners with 6 Ca.", "Occupations of the d shells' natural orbitals, out of 1 for each spin, with U = 2.4 eV on Ni: Ni, majority 1.00 × 4, 0.99 and minority 1.00 × 2, 0.99, 0.17, 0.12."]}, "run_times": {"relaxation_and_ground_state": ["The learned potential PET-OMat, first guess at the structure, which DFT may not use (14 atoms): 10 s on 4 vCPUs (AMD EPYC).", "Our DFT code, r²SCAN+U single point, 11 runs: from 10 s (14 atoms, 48 k-points, light settings) to 61 s (28 atoms, 24 k-points, spin-polarised, light settings) on 4 vCPUs, summing to 5.0 min.", "Our DFT code, r²SCAN+U single point, 3 runs (spin-polarised): from 13 s (14 atoms, 6×6×6 k-mesh) to 28 s (28 atoms, 108 k-points) on 16 vCPUs (AMD EPYC), summing to 59 s.", "Our DFT code, r²SCAN+U relaxation (14 atoms, 72 k-points, spin-polarised, 6 steps): 13 s on 16 vCPUs (AMD EPYC).", "Our DFT code, r²SCAN+U single point with band energies, 4 runs (28 atoms, spin-polarised): from 23 s (24 k-points, bands at 14 k-points) to 48 s (108 k-points, bands at 67 k-points) on 16 vCPUs (AMD EPYC), summing to 2.4 min.", "Our DFT code, r²SCAN+U+SOC single point with band energies (28 atoms, 24 k-points, bands at 14 k-points): 3.7 min on 16 vCPUs (AMD EPYC).", "Together these used 2.3 vCPU-hours."]}}